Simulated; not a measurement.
{"formula": "MnP4O12", "space_group": "C2/c", "property": "magnetic ground state among collinear orders", "method": {"name": "r²SCAN+U (U = 1.7 eV on Mn)", "program": "dft", "known_error": "On oxides and halides with a U in our tests, it told rightly whether a magnet has a net moment or is an antiferromagnet in 158 of 184, missed measured ordered moments by 0.3 μB on average, and gave an order to 10 of 11 that really have none. Its competing phases and elements may have used any of our builds. Put on one zero, their energies agreed within 0.13 meV per atom in nine of ten, but about one magnetic run in fifty ended in another state."}, "notes": ["The moments are spins alone, and a site's is that within a sphere whose radius is about 0.4 of its atom's shortest bond.", "In our tests on oxides, the gap in r²SCAN with a U missed measured ones by 0.5 eV on average, and was about as often too wide as too narrow."], "caution": "Some of these results are doubtful; see the notes after them.", "structure": {"cell": {"a": 9.306, "b": 13.286, "c": 7.381, "beta": 112.54}, "sites": [["Mn", "4e", 0, 0.1332, 0.25], ["P", "8f", 0.0515, 0.3357, 0.0932], ["P", "8f", 0.1358, 0.0807, 0.6967], ["O", "4e", 0, 0.3931, 0.25], ["O", "4e", 0, 0.8715, 0.25], ["O", "8f", -0.0611, 0.3455, 0.8945], ["O", "8f", 0.1171, 0.0319, 0.1831], ["O", "8f", 0.1116, 0.2311, 0.1844], ["O", "8f", 0.1439, 0.1302, 0.5172], ["O", "8f", 0.2135, 0.3922, 0.1232]], "relaxed_in": "r²SCAN+U (U = 1.7 eV on Mn)", "starting_structure": "a calculated one from the Materials Project"}, "values": {"magnetic_order": "antiferromagnetic", "kind_of_order_is_decided_in_this_method": true, "net_moment_μB_per_formula_unit": 0.0, "site_moments_μB": {"Mn": [2.54, -2.54]}, "list_of_orders": [{"order": "the ground state's order (spins opposed in all of the Mn–Mn pairs at 5.11 Å and all at 5.63 Å)", "energy_meV_per_magnetic_atom": -1.1}, {"order": "spins opposed in half of the Mn–Mn pairs at 5.11 Å and all at 5.63 Å", "energy_meV_per_magnetic_atom": -0.7}, {"order": "spins opposed in all of the Mn–Mn pairs at 5.11 Å and half at 5.63 Å", "energy_meV_per_magnetic_atom": -0.7}, {"order": "spins opposed in all of the Mn–Mn pairs at 5.11 Å and none at 5.63 Å", "energy_meV_per_magnetic_atom": -0.3}, {"order": "parallel spins", "energy_meV_per_magnetic_atom": 0}]}, "ground_state": {"method": "r²SCAN+U", "program": "dft", "energy_above_hull_meV_per_atom": 46}, "notes_on_the_results": {"notes": ["By their coarse meshes of k-points, the list's energies can be several meV off.", "The crystal's relaxation moved far from the starting structure.", "Another structure of this formula, one from the Materials Project in space group Pbcn, lies 14 meV per atom below the crystal.", "Spins are opposed in all of the Mn–Mn pairs at 5.11 Å and in all at 5.63 Å. The spins form alternating (001) layers, 3.4 Å apart.", "This is the lowest state found from 15 collinear starts. The list's distances and energies, per Mn, are from rougher runs with fewer k-points, on the structure relaxed from parallel spins. With the full k-points, and relaxed only where that promised a gain, this state lies 1.1 meV per Mn below parallel spins. Relaxing this order promised next to no gain, so its structure is the one to which the parallel start relaxed. The list leaves out further states, from −0.3 up."]}}